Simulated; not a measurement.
{"formula": "Ag3RuBr2F6", "space_group": "C2/m", "property": "effective masses", "method": {"name": "r²SCAN without spin–orbit coupling or phonons, as the bare bands' conductivity masses, averaged over each edge's carriers at 300 K", "program": "The DFT code and BoltzTraP2 26.3.1"}, "notes": ["A carrier's mass is the harmonic mean over directions.", "The distance to the next band is the least at one k-point, among the states within 0.1 eV of the edge.", "The moments are held in their order, which a real crystal may have lost at 300 K. Another order, even of nearly the same energy, can halve or double a heavy mass.", "Values are capped at 50 mₑ. A heavier mass is only rough, and the interpolation's noise can make it far too light.", "The remaining notes are on the crystal's structure and ground state.", "r²SCAN can choose the wrong magnetic order, or give one to a crystal that really has none."], "caution": "Some of these results are doubtful; see the notes after them.", "values": {"electron_mass_mₑ": 15, "electron_masses_by_direction_mₑ": {"at 15° from [101]": 7.4, "along b": 16, "at 34° from c": "over 50"}, "electron_density_of_states_mass_mₑ": 17, "effective_density_of_conduction_states_at_300_K_per_cm3": 1.8e+21, "distance_to_the_next_conduction_band_of_its_spin_eV": 0.0, "hole_mass_mₑ": 1.2, "hole_masses_by_direction_mₑ": {"along b": 0.96, "at 18° from the normal to the ab plane": 1.1, "at 18° from a": 2.2}, "hole_density_of_states_mass_mₑ": 1.2, "effective_density_of_valence_states_at_300_K_per_cm3": 3.4e+19, "distance_to_the_next_valence_band_of_its_spin_eV": 0.03}, "structure": {"cell": {"a": 13.509, "b": 6.873, "c": 4.706, "beta": 90.43}, "sites": [["Ag", "2a", 0, 0, 0], ["Ag", "4f", 0.25, 0.25, 0.5], ["Ru", "2d", 0, 0.5, 0.5], ["Br", "4i", 0.1883, 0, 0.1316], ["F", "4i", 0.3857, 0, 0.725], ["F", "8j", 0.0599, 0.3037, 0.721]], "relaxed_in": "r²SCAN", "starting_structure": "a calculated one from the Alexandria database"}, "ground_state": {"method": "r²SCAN", "program": "dft", "energy_above_hull_meV_per_atom": 0, "magnetic_order": "antiferromagnetic"}, "notes_on_the_results": {"notes": ["Electrons: 7.44 mₑ at 15° from [101], 15.6 along b and 140 at 34° from c, with a harmonic mean of 14.6. Their density-of-states mass, with all bands and valleys, is 17.3 mₑ. At the edge's own wavevector, the next band of its spin lies 0.09 eV higher. Among the states within 0.1 eV of the edge, that vertical distance falls to zero.", "The gap of these bands, 0.36 eV, is well under HSE06's, 0.90, so their edges may be other states than the real ones, or have other shapes.", "The magnetic cell is twice as large as the crystal's primitive cell. That folds the bands, so the next band can be the same one, brought from another wavevector.", "The remaining notes are on the crystal's structure and ground state.", "Without a U, the gap in r²SCAN of a compound with moments on an open d shell can be several times too narrow.", "The ground state leaves out spin–orbit coupling, which is strong on Ru, and can change or remove the moments, and with them the order and any gap."], "on_the_method": {"known_error": "We have no test on magnets or on bands as narrow as its electrons', whose masses depend strongly on the functional, and whose real carriers often hop as small polarons."}}, "run_times": {"this_property": ["r²SCAN single point with band energies, 5 runs (24 atoms, 96 k-points, spin-polarised): from 87 s (bands at 36 k-points) to 5.0 min (bands at 320 k-points) on 16 vCPUs (Intel Xeon), summing to 15 min.", "BoltzTraP2, band interpolation and Boltzmann transport (24 atoms, 14 bands, 436 irreducible k-points): 5 s on 4 vCPUs (AMD EPYC).", "Together these used 3.9 vCPU-hours."]}}